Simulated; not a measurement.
{"formula": "Cs2PtCl6", "space_group": "Fm-3m", "property": "orbital make-up of the electronic states", "method": {"name": "r²SCAN+rVV10, with Löwdin's projections of the states", "program": "our DFT code", "known_error": "In our tests on 61 crystals, our DFT code and VASP agreed within 0.05 eV on a centre and 1 point on a share nine times in ten, but another choice of orbitals often changes a share by 10 to 60% of itself, and typically moves a centre by 0.1 eV, or by 0.3 for an early metal's d and 0.7 for a metal's p."}, "notes": ["Our DFT code projects the states on free atoms' orbitals, made orthogonal by Löwdin's method, and our own script averages over energy, so counts and shares are approximate.", "A shell's centre is the mean energy of the middle 80% of its filled states, over all its element's atoms, and its marks are the means around their 10% and 90% points. Its count includes its share of the bonds, so a formally empty shell has one too.", "Energies are from the valence-band top, and states are counted down to −12 eV, or −17 for Cs 5p and Cl 3p. A shell may have gaps between its marks, so its centre is a mean and needn't be a level. Weight in a distant band can pull a mark far out, and the centre too.", "The shares of the highest filled and the lowest empty state are means over any states that are degenerate with them. Those within 0.3 eV can differ, since a flatter band nearby can outweigh that state.", "The rest of the states lies in shells that aren't named, such as most elements' outer s, or in no orbital, as between the atoms. Most metals' empty p shells aren't projected on, so their neighbours' counts and shares take in part of that weight.", "The empty d shell of Cs isn't projected on, so the other atoms' shares take in part of that weight.", "These states are calculated without spin–orbit coupling, which would split Cs 5p and Pt 5d.", "The remaining notes are on the crystal's structure and ground state.", "In our tests on compounds of Rh, Ir, Pd, Pt or Au with oxygen or a halogen, the gap in r²SCAN+rVV10 was typically 30 to 50% narrower than HSE06's, which may itself be too wide.", "With spin–orbit coupling a gap in r²SCAN+rVV10 is usually too narrow, so it needn't be nearer the real one than the gap without."], "structure": {"cell": {"a": 10.134}, "sites": [["Cs", "8c", 0.25, 0.25, 0.25], ["Pt", "4a", 0, 0, 0], ["Cl", "24e", 0.2307, 0, 0]], "relaxed_in": "r²SCAN+rVV10", "starting_structure": "a measured one from the Crystallography Open Database"}, "values": {"filled_shells": {"Cs 5p": {"electrons_per_atom": 6.0, "centre_eV": -5.74, "lower_mark_eV": -5.9, "upper_mark_eV": -5.0}, "Pt 5d": {"electrons_per_atom": 8.0, "centre_eV": -3.12, "lower_mark_eV": -4.6, "upper_mark_eV": -0.1}, "Cl 3p": {"electrons_per_atom": 5.4, "centre_eV": -1.52, "lower_mark_eV": -4.3, "upper_mark_eV": -0.2}}, "shares_within_0.3_eV_of_the_valence_band_top_percent": {"Cl 3p": 68, "Pt 5d": 30, "the rest": 2}, "shares_within_0.3_eV_of_the_conduction_band_bottom_percent": {"Cl 3p": 53, "Pt 5d": 40, "the rest": 7}, "shares_of_the_highest_filled_state_percent": {"Cl 3p": 64, "Pt 5d": 35, "the rest": 1}, "shares_of_the_lowest_empty_state_percent": {"Cl 3p": 51, "Pt 5d": 41, "the rest": 8}}, "ground_state": {"method": "r²SCAN+rVV10", "program": "our DFT code", "energy_above_hull_meV_per_atom": 0, "magnetic_order": "none"}, "notes_on_the_results": {"notes": ["The highest energy at which Cs 5p holds most of the states is −5.59 eV, and the next band begins 0.70 eV above that."]}, "run_times": {"this_property": ["Our DFT code, r²SCAN+rVV10 single point with density of states (9 atoms, 5×5×5 k-mesh, 10×10×10 k-mesh for the density of states): 8 s on 16 vCPUs (AMD EPYC)."]}}